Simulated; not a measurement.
{"formula": "Na5V2N5", "space_group": "C2/m", "property": "effective masses", "method": {"name": "r²SCAN without spin–orbit coupling or phonons, as the bare bands' conductivity masses, averaged over each edge's carriers at 300 K", "program": "The DFT code and BoltzTraP2 26.3.1"}, "notes": ["A carrier's mass is the harmonic mean over directions.", "The distance to the next band is the least at one k-point, among the states within 0.1 eV of the edge.", "Values are capped at 50 mₑ. A heavier mass is only rough, and the interpolation's noise can make it far too light.", "Coordinates of k are in the reciprocal axes of the conventional cell.", "The remaining notes are on the crystal's structure and ground state.", "The gap in r²SCAN is typically 20 to 30% too narrow, by our tests."], "caution": "Some of these results are doubtful; see the notes after them.", "values": {"electron_mass_mₑ": 3.6, "electron_masses_by_direction_mₑ": {"along b": 1.6, "at 5° from c": 7.3, "at 5° from the normal to the bc plane": 17}, "electron_density_of_states_mass_mₑ": 7.4, "effective_density_of_conduction_states_at_300_K_per_cm3": 5.1e+20, "conduction_bottom_at": "near k = (0.92, 0.38, 0)", "distance_to_the_next_conduction_band_eV": 0.01, "hole_mass_mₑ": 1.7, "hole_masses_by_direction_mₑ": {"along b": 0.6, "at 5° from the normal to the bc plane": 22, "at 5° from c": "over 50"}, "hole_density_of_states_mass_mₑ": 8.2, "effective_density_of_valence_states_at_300_K_per_cm3": 5.9e+20, "valence_top_at": "Γ", "distance_to_the_next_valence_band_eV": 0.01}, "structure": {"cell": {"a": 11.066, "b": 3.188, "c": 8.768, "beta": 105.04}, "sites": [["Na", "2a", 0, 0, 0], ["Na", "4i", 0.166, 0, 0.586], ["Na", "4i", 0.2662, 0, 0.8748], ["V", "4i", 0.467, 0, 0.6964], ["N", "2d", 0, 0.5, 0.5], ["N", "4i", 0.1248, 0, 0.2904], ["N", "4i", 0.4002, 0, 0.154]], "relaxed_in": "r²SCAN", "starting_structure": "a calculated one from the Alexandria database"}, "ground_state": {"method": "r²SCAN", "program": "dft", "energy_above_hull_meV_per_atom": 0, "magnetic_order": "none"}, "notes_on_the_results": {"notes": ["Holes, whose edge lies at Γ: 0.60 mₑ along b, 22.2 at 5° from the normal to the bc plane and 59 at 5° from c, with a harmonic mean of 1.73. Their density-of-states mass, with all bands and valleys, is 8.25 mₑ. At the edge's own wavevector, the next band lies 0.42 eV lower. Among the states within 0.1 eV of the edge, that vertical distance falls to about 0.01 eV."], "on_the_method": {"known_error": "We have no test on bands as narrow as its electrons', whose masses depend strongly on the functional, and whose real carriers often hop as small polarons, while in our tests the holes' masses of nine semiconductors were 13% off HSE06's."}}, "run_times": {"this_property": ["r²SCAN single point with band energies, 5 runs (12 atoms, 80 k-points): from 6 s (bands at 111 k-points) to 9 s (bands at 320 k-points) on 16 vCPUs (AMD EPYC), summing to 38 s.", "r²SCAN single point with band energies (12 atoms, 80 k-points, bands at 2 k-points): 7 s on 4 vCPUs (AMD EPYC).", "BoltzTraP2, band interpolation and Boltzmann transport (12 atoms, 4 bands, 638 irreducible k-points): 9 s on 4 vCPUs (Intel Xeon).", "Together these used 11 vCPU-minutes."]}}